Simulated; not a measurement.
{"formula": "KNi(SeO4)2", "space_group": "P-1", "property": "altermagnetism and spin splitting", "method": {"name": "r²SCAN+U (U = 2.4 eV on Ni)", "program": "dft", "known_error": "Its classing of a given order agreed with a second analysis for all 137 antiferromagnets in our tests, so it is as sure as the calculated order and structure."}, "notes": ["The remaining notes are on the crystal's structure and ground state.", "In our tests on oxides, the gap in r²SCAN with a U missed measured ones by 0.5 eV on average, and was about as often too wide as too narrow.", "r²SCAN+U can choose the wrong magnetic order, or give one to a crystal that really has none."], "values": {"is_altermagnet": false, "largest_spin_moment_within_a_sphere_μB": 1.1}, "structure": {"cell": {"a": 4.768, "b": 4.934, "c": 7.917, "alpha": 83.06, "beta": 85.69, "gamma": 67.72}, "sites": [["K", "1a", 0, 0, 0], ["Ni", "1b", 0, 0, 0.5], ["Se", "2i", 0.3811, 0.374, 0.3052], ["O", "2i", 0.237, 0.7842, 0.6878], ["O", "2i", 0.2328, 0.2386, 0.4754], ["O", "2i", 0.2855, 0.7269, 0.3225], ["O", "2i", 0.3014, 0.3227, 0.1198]], "relaxed_in": "r²SCAN+U (U = 2.4 eV on Ni)", "starting_structure": "a calculated one from the Open Quantum Materials Database"}, "ground_state": {"method": "r²SCAN+U", "program": "dft", "energy_above_hull_meV_per_atom": 62, "magnetic_order": "antiferromagnetic"}, "notes_on_the_results": {"notes": ["In the calculated order, spins are opposed in all of the Ni–Ni pairs at 4.77 Å and in all at 4.93 Å. The real crystal's pattern can be another.", "It isn't an altermagnet, since a translation takes one spin's atoms to the other's, which makes the two spins' bands the same at every k-point. None of the orders that were searched is one."]}}